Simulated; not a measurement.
{"step": "H2* + F* → HF* + H*", "face": "Mo(321)", "about": "Part of a network of reactions for the thermal atomic layer deposition of Mo on itself. The slab was cut from the crystal at rev-vdW-DF2's lattice (a = 3.149 Å), and is 8.2 Å thick, with its lowest 45% of atoms held. It has narrow (110) terraces, between close-packed steps. In rev-vdW-DF2's tests of this slab with Cl, CO and an adatom, a finer k-mesh than the energies' moved an energy of adsorption by up to 0.02 eV (0.9%), a wider cell (where the site was the same) by 0.010 eV (0.5%), and more held layers by 0.007 eV (0.4%), where the percentages are of those energies' mean size.", "method": "Plane-wave PAW DFT in our DFT code. rev-vdW-DF2 made the structures and vibrations, from starts that learned potentials proposed, and r²SCAN+rVV10, optB88-vdW and RPBE are single points on those structures. optB88-vdW is close kin to rev-vdW-DF2, so their agreement shows little, and RPBE has no dispersion, so it binds large fragments too weakly. A star marks what is adsorbed. Each fragment is alone in its cell on a clean face, where a film that grows is crowded and rough. Energies are electronic, with no zero-point energy unless they say so. The slab is Mo66, with its lowest 30 atoms held, in a cell of 1.11 nm² by 25 Å, with a dipole correction. Its k-mesh is 2×2 shifted for structures and 3×3 for energies, which are extrapolated from a Gaussian smearing of 0.2 eV. Each energy had a search for lower electronic states. rev-vdW-DF2's also tested for a magnet, and the other methods have spin only where it found one. Wavenumbers are with the slab held still, so by the reduced mass the stretch of a bond to one of its atoms is too low, by up to about half where that atom is much the lighter. Reactants and products are each at their lowest found, and apart, from runs that aren't among those timed here. For a metal complex that any cycle doses, a whole silane, H2, O2, O3 and N2O, that is only among the forms in which it lands from the gas. Atoms count as bonded within 1.22 times the sum of their covalent radii plus 0.1 Å, and hollows of different stacking aren't told apart.", "search": "The learned potential PET-MAD began 18 scans and 40 guesses with the bonds half made, and refined the lowest, which it also tried at 24 other places. Another learned potential climbed from 32 copies of the lowest tops. DFT tried 3 of the lowest paths, and a lower one may exist. Moves between sites and conformers are taken to be faster than the step. One calculator jumped between all these structures, which is the likely cause of any warning on its trajectory's energy.", "known_errors": ["Against 15 barriers of small molecules on Ru, Rh, Ir and NiAl, derived from measurements (three are those of functionals that match molecular beams, one of them RPBE), the mean absolute error was 0.41 eV (46% of the mean size) in rev-vdW-DF2, 0.50 (55%) in r²SCAN+rVV10, 0.35 (39%) in optB88-vdW and 0.16 (18%) in RPBE. On average rev-vdW-DF2 put the 7 from the gas 0.56 eV (77%) too low, the 5 splittings on the surface 0.29 eV (31%) too low and the 3 recombinations 0.28 eV (22%) too high. In rev-vdW-DF2, 29 differences between them of over 0.2 eV (0.87 on average) were 58% off, and 86% had the right sign. So rev-vdW-DF2 missed our pass mark (0.2 eV and 25%, with differences under 50% off and 85% right in sign). RPBE met it. Trends between faces are barely tested. No measured case had a halogen, a precursor or a large ligand, or was on Mo or a silicide.", "A random 162 steps were searched again on PET-MAD alone, about three times as hard and from another seed. In rev-vdW-DF2 its top was over 0.1 eV lower (about 14% of a typical barrier) in 24, and that much higher in 11. Only 10 of the lower ones were converged saddles that lead to the products, and those were at most 0.5 eV lower.", "As a test of the program alone, VASP made r²SCAN+rVV10 single points on the same structures for 1099 steps of smaller fragments without spin. Its barriers differed from our DFT code's by a mean 0.004 eV (0.6% of their mean size), and by at most 0.03."], "outcome": "The top is a saddle that was converged on DFT's forces, with a negative curvature along its mode. DFT relaxations from its two sides gave the structures before and after it. Those could stop at 0.05 eV/Å, so either may be a shelf and no true minimum.", "top_above_the_reactants_eV": {"rev-vdW-DF2": 1.39, "r²SCAN+rVV10": 1.5, "optB88-vdW": 1.42, "RPBE": 1.31, "range": "0.19 eV, 14% of their mean size (0.11 eV without RPBE)"}, "reaction_energy_eV": {"rev-vdW-DF2": 1.04, "r²SCAN+rVV10": 1.14, "optB88-vdW": 1.1, "RPBE": 0.99, "range": "0.15 eV, 14% of their mean size (0.10 eV without RPBE)", "signs": "agree"}, "rates": {"about": "By transition-state theory, at kT/h over the highest in free energy of the top and the two sides, with no tunnelling, diffusion or count of equivalent paths. Where two fragments meet, a constant is per site, and is to be multiplied by both coverages. The adsorbate's atoms vibrate harmonically on a rigid slab, with imaginary modes and those under 50 cm⁻¹ raised to that, which understates the entropy of what is loosely bound.", "°C": [200, 300, 400], "forward": {"rev-vdW-DF2_zero_point_change_to_the_top_eV": 0.01, "rev-vdW-DF2_prefactor_over_the_top_at_300_°C_per_s": "8.5e+12", "log10_rate_constant_per_s": {"rev-vdW-DF2": [-1.9, 0.7, 2.5], "r²SCAN+rVV10": [-3.1, -0.3, 1.6], "optB88-vdW": [-2.2, 0.4, 2.3], "RPBE": [-1.1, 1.4, 3.1], "range": [2.0, 1.7, 1.5], "range_without_RPBE": [1.2, 1.0, 0.9]}}, "backward": {"rev-vdW-DF2_zero_point_change_to_the_top_eV": -0.02, "rev-vdW-DF2_prefactor_over_the_top_at_300_°C_per_s": "3.1e+12", "log10_rate_constant_per_s": {"rev-vdW-DF2": [9.0, 9.6, 10.0], "r²SCAN+rVV10": [8.8, 9.5, 9.9], "optB88-vdW": [9.3, 9.8, 10.2], "RPBE": [9.3, 9.8, 10.2], "range": [0.5, 0.3, 0.3], "range_without_RPBE": [0.5, 0.3, 0.3]}}}, "in_rev-vdW-DF2": {"apart": {"H2*": "H to 1 Mo (×2)", "F*": "F to 2 Mo", "HF*": "F to 1 Mo", "H*": "H to 2 Mo"}, "along_the_path": {"before": {"eV_against_the_top_on_the_structures_mesh": -1.41, "parting_H1–H2_Å": 0.89, "forming_H1–F3_Å": 3.25, "bonded": "H to 1 Mo (×2); F to 2 Mo"}, "top": {"eV_against_the_top_on_the_structures_mesh": 0.0, "parting_H1–H2_Å": 1.22, "forming_H1–F3_Å": 1.03, "bonded": "H to 1 Mo; F to 1 Mo"}, "after": {"eV_against_the_top_on_the_structures_mesh": -0.09, "parting_H1–H2_Å": 1.56, "forming_H1–F3_Å": 0.96, "bonded": "H to 2 Mo; F to 1 Mo"}}, "at_the_top": {"bonds_to_the_slab_Å": {"H2–Mo(s)": [1.85], "F3–Mo(s)": [2.29]}, "own_bonds_Å": {"H1–F3": 1.03}, "bader_charge_e": -0.58, "bader_charges_e": {"H1": 0.6, "H2": -0.47, "F3": -0.72}, "work_function_eV": {"clean": 4.45, "with_it": 4.6}, "d_band_centre_of_the_bonded_atoms_when_clean_eV": -0.15, "largest_move_of_a_slab_atom_Å": 0.09, "wavenumbers_cm-1": "185i 49 176 281 657 804 871 1499 2280", "structure_Å": "H1 0.00 0.00 2.27; H2 0.63 -0.86 1.68; F3 -0.70 0.75 2.33; Mo(s) 1.18 -1.56 0.05; Mo(s) -0.77 0.33 0.08"}}, "run_times": ["a search for a fragment's poses with the learned potential PET-MAD (68 atoms): 191 s on 16 vCPUs (AMD EPYC).", "a search for a step's saddles with the learned potential PET-MAD (69 atoms): 940 s on 16 vCPUs (AMD EPYC).", "rev-vdW-DF2 search for a saddle and its ends in our DFT code, with the learned potential PET-MAD choosing the steps, 2 runs (69 atoms): 528 to 3,086 s each on 16 vCPUs (AMD EPYC).", "rev-vdW-DF2 relaxation of a slab in our DFT code (66 atoms): 29 s on 16 vCPUs (AMD EPYC).", "rev-vdW-DF2 single point on a slab in our DFT code, with a search for lower electronic states, 3 runs (66 to 69 atoms): 16 to 300 s each on 16 vCPUs (AMD EPYC).", "r²SCAN+rVV10 single point on a slab in our DFT code, with a search for lower electronic states, 2 runs (66 to 69 atoms): 117 to 471 s each on 16 vCPUs (AMD EPYC, Intel Xeon).", "optB88-vdW single point on a slab in our DFT code, with a search for lower electronic states, 2 runs (66 to 69 atoms): 36 to 162 s each on 16 vCPUs (AMD EPYC, Intel Xeon).", "RPBE single point on a slab in our DFT code, with a search for lower electronic states, 2 runs (66 to 69 atoms): 34 to 50 s each on 16 vCPUs (AMD EPYC).", "searches for saddles and their ends with a learned potential, and not DFT (69 atoms): 14 s on one shared H100.", "rev-vdW-DF2 force constants of an adsorbate by finite differences in our DFT code (69 atoms): 370 s on 16 vCPUs (Intel Xeon)."]}